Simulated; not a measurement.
{"subject": "a clean grain boundary", "material": "Re (hcp)", "boundary": "Σ13 (31-40)[0001] symmetric tilt boundary", "method": "Plane-wave PAW DFT in our DFT code, at 0 K, without vibrations or spin–orbit coupling. The cell is a periodic bicrystal of 150 atoms, with two equivalent boundaries about 13 Å apart. r²SCAN relaxed its atoms (to 0.01 eV/Å, from a shaken start in place of the program's test for saddles) and its third vector, with the other two held at r²SCAN's bulk lattice. The boundary's energy is the bicrystal's excess over the perfect crystal, on the same k-points in the plane. The work of separation is the energy to part one boundary into two faces in the same repeat, so it has no plastic work and no larger reconstruction. The faces are as the cut leaves them, and may keep part of the boundary. r²SCAN relaxed the faces on a coarser mesh, and their energy is on the bicrystal's. The values in PBEsol and RPBE are single points on r²SCAN's structures, scaled evenly to each method's own bulk volume. The bicrystal's mesh has 42 k-points, a Gaussian smearing of 0.15 eV is extrapolated to none, and the smooth cutoff's middle is 450 eV in r²SCAN, 450 eV in PBEsol and 450 eV in RPBE. The search for lower electronic states was on for these energies.", "search": "Potentials only proposed the structures. 7,440 trials, many with annealing, varied the grains' slide and the boundary's number of atoms, in repeats of up to 2 coincidence cells. Most ran on the learned potential NEP89, and the learned potential PET-MAD ranked the best. The first two searches, which were independent, ended on the same energy. r²SCAN relaxed 7 candidates, and this is the lowest that ended soundly, or the simplest within 0.003 J/m² plus 0.7% of it. The cut is the weakest that the potential found among 139 flat and wavy ones, with the two weakest compared in r²SCAN.", "lab_check": "This sort missed its lab check, of clean boundaries in metals. The median of three of our higher-energy boundaries stood for a polycrystal. The energies were measured hot, and ours are at 0 K. Works of separation are unchecked.", "our_tests": "These are of samples from all our crystals. Of 62 boundaries searched again, about three times as long and from other seeds, 4 fell by 3 to 5% in energy and no other by over 1%. In 30, grains 1.7 times as thick changed the energy by 1.3% on average (at most 6.5%), and the excess volume by 0.03 Å (10% of its mean). Relaxing 13 again, with no symmetry and the program's own tolerances and test for saddles, left 12 within 0.5%, while one grain of the other transformed. On six, VASP's r²SCAN was within 3% of our DFT code's in the work of separation, and in the energy within 4%, or 0.003 J/m² for a twin of 0.02.", "geometry": {"relation": "The upper grain is the lower one turned by 180° about the boundary's normal.", "disorientation_deg": 27.8, "lower_grain's_directions": {"x": "[0001]", "y": "[5-720]"}, "r²SCAN_lattice_constants_A": [2.758, 2.758, 4.462], "in_series": ["symmetric tilt about [0001], at 32.2° (the tilt angle, which is 0° on (11-20))", "twins by 180° about the boundary's normal"]}, "boundary_energy_J_m2": {"r²SCAN": 1.535, "PBEsol": 1.795, "RPBE": 1.52}, "r²SCAN_plain_faces": {"about": "r²SCAN relaxed the perfect crystal's slab, 14 Å thick or more and in its smallest repeat, at the flat cut on this plane that the potential found weakest. Where the grains' planes differ, it's the mean of their two slabs. The work to those faces is the work of that cleaving less the boundary's energy.", "work_of_cleaving_the_perfect_crystal_J_m2": 6.64, "work_of_separation_to_those_faces_J_m2": 5.11}, "r²SCAN_form": {"about": "A bond joins atoms within 3.32 Å. An atom is disturbed if its nearest shells, of twelve or more atoms, lie, as a root mean square, over a tenth of the shortest bond from their places in either grain. A hole's radius is the distance from its middle to the nearest nucleus. Counts are for one boundary.", "excess_volume_A3_per_A2": 0.32, "repeat_in_coincidence_cells": 2, "repeat's_area_A2": 88.7, "the_boundary's_plane_is": "no mirror or glide plane", "disturbed_atoms_per_nm2": 42.8, "net_bonds_missing_per_nm2": 16.9, "bonds_cut_in_separation_per_nm2": 41.7, "shortest_distances_A": {"bicrystal": {"Re–Re": 2.45}, "bulk": {"Re–Re": 2.74}}, "roomiest_hole's_radius_A": {"bicrystal": 2.2, "bulk": 1.94}}, "r²SCAN_sites": {"about": "The 12 most disturbed of the boundary's unlike sites, and then the bulk's.", "columns": ["element", "height_over_the_boundary_A", "in_each_repeat", "bonds", "shortest_bond_A", "mean_bond_A", "voronoi_volume_A3", "bader_charge_e"], "rows": [["Re", 0.48, 2, 10, 2.46, 2.74, 15.6, -0.08], ["Re", -0.81, 2, 10, 2.45, 2.73, 15.4, -0.05], ["Re", -0.58, 1, 12, 2.5, 2.83, 15.9, 0.02], ["Re", 0.52, 1, 12, 2.46, 2.75, 14.3, -0.09], ["Re", -1.74, 1, 10, 2.5, 2.67, 14.4, -0.05], ["Re", 0.41, 1, 9, 2.5, 2.73, 16.6, 0.01], ["Re", 0.54, 2, 12, 2.62, 2.81, 15.6, -0.01], ["Re", 1.24, 2, 11, 2.45, 2.8, 16.0, 0.03], ["Re", -0.79, 1, 9, 2.52, 2.75, 16.5, -0.01], ["Re", 1.58, 1, 12, 2.57, 2.83, 16.2, 0.04], ["Re", 0.82, 1, 9, 2.5, 2.8, 17.5, 0.05], ["Re", -0.89, 2, 13, 2.6, 2.85, 15.9, -0.02], ["Re", "bulk", null, 12, 2.74, 2.75, 14.7, 0.0]]}, "r²SCAN_other_forms": [{"repeat_in_coincidence_cells": 2, "boundary_energy_J_m2": 1.563, "excess_volume_A3_per_A2": 0.3}, {"repeat_in_coincidence_cells": 2, "boundary_energy_J_m2": 1.564, "excess_volume_A3_per_A2": 0.29}], "r²SCAN_structure": {"about": "The relaxed bicrystal, in Cartesian Å. One boundary lies at z = 12.74, and the other at about 0.", "cell": [[8.924, 0.0, 0.0], [4.462, 9.945, 0.0], [0.0, 0.0, 25.49]], "atoms": ["Re 7.81 7.33 0.41", "Re 10.98 5.90 0.48", "Re 4.62 5.89 0.48", "Re 12.27 8.26 0.52", "Re 5.69 3.35 0.54", "Re 9.92 3.35 0.54", "Re 7.81 4.87 0.82", "Re 5.87 0.50 1.23", "Re 0.83 0.50 1.24", "Re 3.35 2.00 1.58", "Re 7.81 2.17 1.86", "Re 5.72 7.92 1.91", "Re 9.90 7.92 1.92", "Re 7.81 9.49 2.35", "Re 5.67 5.18 2.67", "Re 9.94 5.18 2.67", "Re 12.27 9.45 2.68", "Re 3.34 6.68 2.98", "Re 7.81 6.71 3.08", "Re 1.25 2.51 3.14", "Re 5.44 2.51 3.15", "Re 3.35 4.12 3.67", "Re 7.81 4.04 3.68", "Re 9.98 9.81 3.95", "Re 5.64 9.81 3.95", "Re 3.35 1.41 4.37", "Re 7.81 1.43 4.43", "Re 5.51 7.12 4.58", "Re 10.10 7.12 4.58", "Re 7.80 8.64 5.02", "Re 12.28 8.62 5.12", "Re 10.03 4.41 5.26", "Re 5.58 4.42 5.26", "Re 3.35 5.96 5.68", "Re 7.80 5.97 5.69", "Re 5.62 1.76 5.88", "Re 1.08 1.74 5.91", "Re 3.34 3.28 6.34", "Re 7.81 3.31 6.39", "Re 5.60 9.03 6.59", "Re 10.01 9.02 6.59", "Re 3.35 0.63 7.02", "Re 7.80 0.62 7.07", "Re 10.02 6.35 7.22", "Re 5.59 6.35 7.23", "Re 7.85 7.89 7.70", "Re 12.23 7.87 7.71", "Re 5.55 3.68 7.87", "Re 10.06 3.62 7.91", "Re 3.36 5.18 8.30", "Re 7.79 5.19 8.31", "Re 5.57 1.00 8.50", "Re 1.12 1.01 8.64", "Re 3.33 2.54 9.10", "Re 7.83 2.55 9.10", "Re 5.57 8.24 9.19", "Re 10.05 8.27 9.29", "Re 7.74 9.80 9.65", "Re 12.35 9.80 9.66", "Re 10.04 5.55 9.76", "Re 5.58 5.68 9.90", "Re 7.78 7.06 10.34", "Re 3.37 7.06 10.35", "Re 5.59 3.19 10.53", "Re 10.04 2.95 10.62", "Re 3.35 4.47 10.99", "Re 5.58 0.72 11.00", "Re 7.81 4.48 11.01", "Re 1.12 0.07 11.29", "Re 3.31 1.68 11.85", "Re 7.85 1.68 11.86", "Re 8.70 8.77 11.93", "Re 11.38 8.77 11.94", "Re 5.58 7.59 11.96", "Re 10.04 6.23 12.16", "Re 5.57 2.61 13.16", "Re 2.40 4.05 13.22", "Re 8.77 4.05 13.23", "Re 1.12 1.68 13.26", "Re 7.69 6.59 13.28", "Re 3.46 6.59 13.29", "Re 5.58 5.08 13.57", "Re 7.52 9.44 13.97", "Re 12.56 9.44 13.98", "Re 10.04 7.94 14.32", "Re 5.58 7.77 14.60", "Re 7.67 2.03 14.66", "Re 3.48 2.03 14.66", "Re 5.58 0.45 15.09", "Re 7.71 4.76 15.41", "Re 3.44 4.76 15.42", "Re 1.12 0.50 15.42", "Re 10.04 3.26 15.73", "Re 5.58 3.23 15.83", "Re 12.13 7.43 15.89", "Re 7.94 7.43 15.89", "Re 10.04 5.83 16.42", "Re 5.58 5.91 16.43", "Re 3.41 0.14 16.70", "Re 7.75 0.13 16.70", "Re 10.04 8.53 17.12", "Re 5.57 8.52 17.18", "Re 7.87 2.82 17.32", "Re 3.28 2.83 17.33", "Re 5.59 1.30 17.76", "Re 1.11 1.32 17.87", "Re 3.35 5.54 18.00", "Re 7.80 5.53 18.01", "Re 10.03 3.99 18.43", "Re 5.58 3.97 18.44", "Re 7.77 8.19 18.62", "Re 12.31 8.20 18.66", "Re 10.04 6.66 19.08", "Re 5.57 6.64 19.14", "Re 7.78 0.91 19.34", "Re 3.37 0.92 19.34", "Re 10.04 9.31 19.77", "Re 5.58 9.32 19.81", "Re 3.36 3.59 19.96", "Re 7.79 3.59 19.97", "Re 5.54 2.06 20.44", "Re 1.16 2.07 20.46", "Re 7.83 6.27 20.62", "Re 3.32 6.33 20.65", "Re 10.02 4.76 21.05", "Re 5.59 4.76 21.06", "Re 7.81 8.95 21.25", "Re 12.26 8.94 21.39", "Re 10.05 7.41 21.84", "Re 5.56 7.40 21.85", "Re 7.82 1.70 21.93", "Re 3.34 1.67 22.03", "Re 5.65 0.14 22.39", "Re 1.04 0.14 22.41", "Re 3.34 4.39 22.50", "Re 7.81 4.26 22.65", "Re 5.60 2.88 23.08", "Re 10.02 2.89 23.09", "Re 7.80 6.76 23.27", "Re 3.35 7.00 23.36", "Re 10.03 5.47 23.74", "Re 7.81 9.22 23.75", "Re 5.58 5.47 23.75", "Re 12.26 9.87 24.04", "Re 10.07 8.27 24.60", "Re 5.53 8.27 24.60", "Re 4.68 1.17 24.68", "Re 2.01 1.17 24.68", "Re 7.81 2.36 24.70", "Re 3.35 3.72 24.91"]}, "run_times": ["search for the boundary's low forms, on the learned potential NEP89 (in LAMMPS) and the learned potential PET-MAD, 4 runs: 758 to 1,004 s each on 16 vCPUs (AMD EPYC, Intel Xeon).", "r²SCAN relaxation of the bulk, in our DFT code (2 atoms): 26 s on 16 vCPUs (AMD EPYC).", "r²SCAN relaxation of one form of the boundary, with single points of it and of the perfect crystal, in our DFT code, 3 runs (150 to 152 atoms): 697 to 1,383 s each on 32 vCPUs (AMD EPYC, AMD EPYC 9755, Intel Xeon).", "r²SCAN relaxation of one form of the boundary, with single points of it and of the perfect crystal, in our DFT code, 3 runs (72 to 80 atoms): 576 to 869 s each on 16 vCPUs (Intel Xeon).", "r²SCAN relaxation of one form of the boundary, with single points of it and of the perfect crystal, in our DFT code (144 atoms): 47 s on one H100.", "r²SCAN single points of the bicrystal and the perfect crystal, in our DFT code, 3 runs (144 to 152 atoms): 96 to 128 s each on one H100.", "search for the weakest cut, on the learned potential PET-MAD (150 atoms): 170 s on 16 vCPUs (AMD EPYC).", "r²SCAN relaxation and single point of the cleaved cell, in our DFT code, 3 runs (44 to 150 atoms): 37 to 130 s each on one H100.", "PBEsol relaxation of the bulk, in our DFT code (2 atoms): 17 s on 16 vCPUs (AMD EPYC).", "PBEsol single points of the bicrystal and the perfect crystal, in our DFT code (150 atoms): 61 s on one H100.", "PBEsol single point of the cleaved cell, in our DFT code (150 atoms): 60 s on one H100.", "RPBE relaxation of the bulk, in our DFT code (2 atoms): 18 s on 16 vCPUs (AMD EPYC).", "RPBE single points of the bicrystal and the perfect crystal, in our DFT code (150 atoms): 66 s on one H100.", "RPBE single point of the cleaved cell, in our DFT code (150 atoms): 56 s on one H100.", "search for the perfect crystal's weakest flat cut, on the learned potential PET-MAD (44 atoms): 29 s on 8 vCPUs (Intel Xeon)."]}